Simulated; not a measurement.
{"formula": "Rb2TlLaBr6", "space_group": "P2_1/c", "property": "orbital make-up of the electronic states", "method": {"name": "r²SCAN+rVV10, with Löwdin's projections of the states", "program": "our DFT code", "known_error": "In our tests on 61 crystals, our DFT code and VASP agreed within 0.05 eV on a centre and 1 point on a share nine times in ten, but another choice of orbitals often changes a share by 10 to 60% of itself, and typically moves a centre by 0.1 eV, or by 0.3 for an early metal's d and 0.7 for a metal's p."}, "notes": ["Our DFT code projects the states on free atoms' orbitals, made orthogonal by Löwdin's method, and our own script averages over energy, so counts and shares are approximate.", "A shell's centre is the mean energy of the middle 80% of its filled states, over all its element's atoms, and its marks are the means around their 10% and 90% points. Its count includes its share of the bonds, so a formally empty shell has one too.", "Energies are from the valence-band top, and states are counted down to −12 eV, or −17 for Rb 4p, Tl 6s, Tl 6p, La 5d and Br 4p. A shell may have gaps between its marks, so its centre is a mean and needn't be a level. Weight in a distant band can pull a mark far out, and the centre too.", "The shares of the highest filled and the lowest empty state are means over any states that are degenerate with them. Those within 0.3 eV can differ, since a flatter band nearby can outweigh that state.", "The rest of the states lies in shells that aren't named, such as most elements' outer s, or in no orbital, as between the atoms. Most metals' empty p shells aren't projected on, so their neighbours' counts and shares take in part of that weight.", "The d shell of La is wide enough to take in part of the neighbours' states, so its weight in the filled states can be too high.", "The f shell of La is empty in the free atom, so its count is mixed in from other states, and its weight in the filled states depends much on the projection.", "r²SCAN puts the empty f levels of La too low, so their share of the lowest empty states can be too high.", "These states are calculated without spin–orbit coupling, which would split Br 4p, Rb 4p and Tl 6p.", "The remaining notes are on the crystal's structure and ground state.", "Without spin–orbit coupling, the gap in r²SCAN+rVV10 of a halide of Tl or Pb is typically about 10% too narrow.", "With spin–orbit coupling a gap in r²SCAN+rVV10 is usually too narrow, so it needn't be nearer the real one than the gap without."], "values": {"filled_shells": {"Rb 4p": {"electrons_per_atom": 6.0, "centre_eV": -9.43, "lower_mark_eV": -9.5, "upper_mark_eV": -9.4}, "Tl 6s": {"electrons_per_atom": 1.9, "centre_eV": -3.19, "lower_mark_eV": -4.3, "upper_mark_eV": -0.1}, "Tl 6p": {"electrons_per_atom": 0.8, "centre_eV": null, "lower_mark_eV": null, "upper_mark_eV": -1.3}, "La 5d": {"electrons_per_atom": 1.6, "centre_eV": null, "lower_mark_eV": null, "upper_mark_eV": -1.3}, "La 4f": {"electrons_per_atom": 0.2, "centre_eV": -1.07, "lower_mark_eV": -1.6, "upper_mark_eV": -0.4}, "Br 4p": {"electrons_per_atom": 5.5, "centre_eV": -1.39, "lower_mark_eV": -2.2, "upper_mark_eV": -0.8}}, "shares_within_0.3_eV_of_the_valence_band_top_percent": {"Br 4p": 68, "Tl 6s": 26, "La 5d": 2, "La 4f": 1, "the rest": 2}, "shares_within_0.3_eV_of_the_conduction_band_bottom_percent": {"La 4f": 95, "Tl 6p": 2, "Br 4p": 1, "La 5d": 1, "the rest": 1}, "shares_of_the_highest_filled_state_percent": {"Br 4p": 68, "Tl 6s": 28, "La 4f": 2, "the rest": 2}, "shares_of_the_lowest_empty_state_percent": {"La 4f": 96, "Tl 6p": 2, "the rest": 1}}, "structure": {"cell": {"a": 7.766, "b": 8.714, "c": 13.325, "beta": 121.74}, "sites": [["Rb", "4e", 0.2019, 0.0947, 0.746], ["Tl", "2a", 0, 0, 0], ["La", "2d", 0.5, 0, 0.5], ["Br", "4e", 0.134, 0.1705, 0.446], ["Br", "4e", 0.2717, 0.7096, 0.4299], ["Br", "4e", 0.3986, 0.0526, 0.2579]], "relaxed_in": "r²SCAN+rVV10", "starting_structure": "a calculated one from the Alexandria database"}, "ground_state": {"method": "r²SCAN+rVV10", "program": "our DFT code", "energy_above_hull_meV_per_atom": 55, "magnetic_order": "none"}, "notes_on_the_results": {"notes": ["Part of Tl 6p lies far down, among the s bands, which pull its lower mark down to −13.5 eV, and can pull its centre too, which comes out at −3.94 eV, so neither is given as a value.", "Part of La 5d lies far down, among the s bands, which pull its lower mark down to −13.2 eV, and can pull its centre too, which comes out at −2.98 eV, so neither is given as a value.", "The highest energy at which Rb 4p holds most of the states is −9.35 eV, and the next band begins 5.00 eV above that."]}, "run_times": {"this_property": ["Our DFT code, r²SCAN+rVV10 single point with density of states (20 atoms, 36 k-points, 245-point k-mesh for the density of states): 89 s on 16 vCPUs (Intel Xeon)."]}}